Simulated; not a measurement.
{"series": "Hyperfine couplings: oxygen vacancies in amorphous InGaZnO₄ of low density (5.24 g/cm³)", "what_changes": "the site", "about": "These values are gathered from the members' own records, and the series may have further members that aren't given here. A pair of members is compared in the methods that have both. The methods disagree on it if two put it in opposite orders, each by more than any stated margin, and it's otherwise too close to tell if one is within that margin. Signs are counted likewise. A percentage is null where the mean size is within the margin. Agreement between methods doesn't show that they're right.", "quantities": [{"quantity": "the standard deviation of the whole ESR pattern at charge +1, in mT", "methods_and_checks": ["Plane-wave PAW DFT in VASP 6.6.1, with the potentials In_d, Ga_d_GW, Zn, O and H, at 450 eV, in a periodic amorphous cell of about 72 metal atoms, made self-consistent at the one k-point (¼, ¼, ¼). Each run begins with a rough one in PBEsol, which in a charged cell gives a BRMIX warning, as it starts from neutral atoms. Every run is a single point at a structure that r²SCAN relaxed in our DFT code, in a cell that a learned potential had quenched. A defect's structure is a minimum from a search about one site. It needn't be the lowest there, nor its charge the stable one. The cell has one defect for about 100 O, and a uniform background cancels any charge. Its O are matched to the perfect film's by the least movement, which also names any vacant site, and a distance from the defect is from the nearest of that site and its H. r²SCAN and LAK are meta-GGAs, and HSE06 is a screened hybrid. A hyperfine coupling, as ESR or ENDOR sees it, is between the cell's one unpaired electron and a nucleus, with the atoms at rest, scalar relativity and no spin–orbit coupling. It has an isotropic (Fermi contact) part and a dipolar one, and its principal values include both. The core's polarisation is included for O, and left out for the metals. The nuclear g-factors are 5.586 for ¹H, −0.758 for ¹⁷O, 1.231 for ¹¹⁵In, 1.344 for ⁶⁹Ga and 0.350 for ⁶⁷Zn, from PySCF's table. An atom's spin is that within its own sphere, so the atoms' spins add up to less than one, and H's small sphere holds only about 37% of a neutral H atom's. The spread is the share of the atoms over which the spin lies, by the participation ratio of their spins' sizes. The pattern's standard deviation is that in field of all the ESR lines together, resolved splittings included, from the couplings of all the cell's In, Ga and H, taken as those isotopes, over all directions, at a g of 2 and in a much greater field. It isn't one line's width, and where one nucleus gives most of it, ESR may see separate lines. In, Ga and Zn count as bonded to O within 2.65, 2.35 and 2.5 Å, and to H within 2.45, 2.2 and 2.25, and H to O within 1.3. Such a form is almost never the stable one, and many sites have none. Of about 2,100, 99% lay over the mean of the two neighbouring charges in HSE06, and a neutral H atom by 1.7 to 3.2 eV. In eight small radicals in r²SCAN, each element's largest principal values were on average within 3% of those of PySCF with all electrons. In another, whose spin lies in a p orbital of O, r²SCAN's isotropic part there was 50% too large, and HSE06's 4%. At a Zn with spin in its d shell, the core's term that is left out can exceed the isotropic coupling. In six defects' cells in r²SCAN, four k-points moved the largest isotropic coupling by at most 3%, though in three the gap closed, so a larger cell, which wasn't tried, might not hold the electron so. LAK's and HSE06's values are at r²SCAN's structure, and would differ at their own. No second code has repeated a film. Against the largest principal values at ten nuclei, of interstitial Zn in ZnSe, H in CaF₂, muonium in MgO and the radicals ZnH, GaO and InO, HSE06's median miss was 5%, with eight within 30%, which passes our bars of 15% and three quarters. r²SCAN's was 5%, and LAK's 6%. But the only Ga and In among them, in GaO and InO, were 46 and 68% too small in HSE06, 30 and 44% in r²SCAN, and 10 and 12% in LAK. We found no measured coupling of a vacancy, or in a film."], "members": [{"member": "cell 1, site 110", "r²SCAN": 62.0, "LAK": 63.2, "HSE06": 64.7}, {"member": "cell 1, site 125", "r²SCAN": 113.0, "LAK": 115.1, "HSE06": 115.3}, {"member": "cell 1, site 128", "r²SCAN": 40.1, "LAK": 39.3, "HSE06": 42.2}, {"member": "cell 1, site 167", "note": "Its form is shallow in r²SCAN, and may ionise in a larger cell.", "r²SCAN": 542.1, "LAK": 537.4, "HSE06": 605.7}, {"member": "cell 2, site 101", "r²SCAN": 73.1, "LAK": 75.1, "HSE06": 73.9}, {"member": "cell 2, site 117", "r²SCAN": 333.2, "LAK": 339.3, "HSE06": 350.3}, {"member": "cell 2, site 87", "r²SCAN": 342.8, "LAK": 335.2, "HSE06": 363.9}, {"member": "cell 2, site 98", "r²SCAN": 86.6, "LAK": 83.6, "HSE06": 90.9}, {"member": "cell 3, site 140", "note": "Its form lies over another that a wider search found at its site. Its form relaxes to another structure in HSE06.", "r²SCAN": 100.2, "LAK": 103.9, "HSE06": 104.3}, {"member": "cell 3, site 140, from a later search", "r²SCAN": 108.6, "LAK": 111.0, "HSE06": 111.7}, {"member": "cell 3, site 144", "r²SCAN": 306.3, "LAK": 295.2, "HSE06": 325.2}, {"member": "cell 3, site 156", "r²SCAN": 86.0, "LAK": 87.5, "HSE06": 87.8}, {"member": "cell 3, site 79", "r²SCAN": 234.4, "LAK": 230.4, "HSE06": 252.8}, {"member": "cell 4, site 157", "r²SCAN": 104.1, "LAK": 106.4, "HSE06": 106.7}, {"member": "cell 4, site 95", "r²SCAN": 501.0, "LAK": 500.1, "HSE06": 539.4}, {"member": "cell 5, site 109", "r²SCAN": 42.3, "LAK": 42.0, "HSE06": 44.0}, {"member": "cell 5, site 151", "r²SCAN": 133.9, "LAK": 141.1, "HSE06": 140.4}, {"member": "cell 5, site 92", "r²SCAN": 569.4, "LAK": 586.4, "HSE06": 609.4}, {"member": "cell 6, site 143", "r²SCAN": 320.9, "LAK": 311.1, "HSE06": 349.6}, {"member": "cell 6, site 159", "note": "Its form lies over another that a wider search found at its site.", "r²SCAN": 80.0, "LAK": 79.8, "HSE06": 81.9}, {"member": "cell 6, site 159, from a later search", "r²SCAN": 87.7, "LAK": 87.2, "HSE06": 88.8}, {"member": "cell 6, site 162", "note": "Its form is shallow in r²SCAN, and may ionise in a larger cell.", "r²SCAN": 363.8, "LAK": 353.3, "HSE06": 427.2}, {"member": "cell 6, site 94", "r²SCAN": 273.6, "LAK": 270.3, "HSE06": 289.4}, {"member": "cell 7, site 102", "r²SCAN": 84.4, "LAK": 84.5, "HSE06": 85.8}, {"member": "cell 7, site 142", "note": "Its form lies over another that a wider search found at its site.", "r²SCAN": 51.2, "LAK": 49.3, "HSE06": 50.2}, {"member": "cell 7, site 142, from a later search", "note": "Its form relaxes to another structure in HSE06.", "r²SCAN": 77.4, "LAK": 77.4, "HSE06": 78.2}, {"member": "cell 7, site 163", "r²SCAN": 43.5, "LAK": 32.3, "HSE06": 48.1}, {"member": "cell 7, site 77", "r²SCAN": 100.5, "LAK": 103.8, "HSE06": 105.4}, {"member": "cell 8, site 117", "note": "Its form lies over another that a wider search found at its site.", "r²SCAN": 303.3, "LAK": 298.4, "HSE06": 326.6}, {"member": "cell 8, site 117, from a later search", "r²SCAN": 400.0, "LAK": 384.5, "HSE06": 444.8}, {"member": "cell 8, site 141", "note": "Its form lies over another that a wider search found at its site.", "r²SCAN": 43.7, "LAK": 41.9, "HSE06": 42.7}, {"member": "cell 8, site 141, from a later search", "r²SCAN": 54.2, "LAK": 53.3, "HSE06": 53.7}, {"member": "cell 8, site 75", "r²SCAN": 74.9, "LAK": 73.8, "HSE06": 76.1}, {"member": "cell 8, site 78", "r²SCAN": 54.6, "LAK": 54.5, "HSE06": 55.0}], "agreement": {"margin": 1.0, "all methods": {"on_each_member's_sign": {"agree": 34, "disagree": 0}, "on_each_pair's_order": {"agree": 546, "disagree": 9, "too_close_to_tell": 6}}, "LAK against r²SCAN": {"on_each_member's_sign": {"agree": 34, "disagree": 0}, "on_each_pair's_order": {"agree": 549, "disagree": 5, "too_close_to_tell": 7}, "mean_difference": -1.33, "mean_absolute_difference_as_percent_of_the_mean_size": 2.3, "mean_absolute_difference_in_changes_between_members_as_percent_of_their_mean_size": 3.9}, "HSE06 against r²SCAN": {"on_each_member's_sign": {"agree": 34, "disagree": 0}, "on_each_pair's_order": {"agree": 551, "disagree": 3, "too_close_to_tell": 7}, "mean_difference": 12.9, "mean_absolute_difference_as_percent_of_the_mean_size": 7.2, "mean_absolute_difference_in_changes_between_members_as_percent_of_their_mean_size": 10.6}}}, {"quantity": "⁶⁹Ga's isotropic coupling at the metal with the most spin at charge +1, in MHz", "methods_and_checks": ["Plane-wave PAW DFT in VASP 6.6.1, with the potentials In_d, Ga_d_GW, Zn, O and H, at 450 eV, in a periodic amorphous cell of about 72 metal atoms, made self-consistent at the one k-point (¼, ¼, ¼). Each run begins with a rough one in PBEsol, which in a charged cell gives a BRMIX warning, as it starts from neutral atoms. Every run is a single point at a structure that r²SCAN relaxed in our DFT code, in a cell that a learned potential had quenched. A defect's structure is a minimum from a search about one site. It needn't be the lowest there, nor its charge the stable one. The cell has one defect for about 100 O, and a uniform background cancels any charge. Its O are matched to the perfect film's by the least movement, which also names any vacant site, and a distance from the defect is from the nearest of that site and its H. r²SCAN and LAK are meta-GGAs, and HSE06 is a screened hybrid. A hyperfine coupling, as ESR or ENDOR sees it, is between the cell's one unpaired electron and a nucleus, with the atoms at rest, scalar relativity and no spin–orbit coupling. It has an isotropic (Fermi contact) part and a dipolar one, and its principal values include both. The core's polarisation is included for O, and left out for the metals. The nuclear g-factors are 5.586 for ¹H, −0.758 for ¹⁷O, 1.231 for ¹¹⁵In, 1.344 for ⁶⁹Ga and 0.350 for ⁶⁷Zn, from PySCF's table. An atom's spin is that within its own sphere, so the atoms' spins add up to less than one, and H's small sphere holds only about 37% of a neutral H atom's. The spread is the share of the atoms over which the spin lies, by the participation ratio of their spins' sizes. The pattern's standard deviation is that in field of all the ESR lines together, resolved splittings included, from the couplings of all the cell's In, Ga and H, taken as those isotopes, over all directions, at a g of 2 and in a much greater field. It isn't one line's width, and where one nucleus gives most of it, ESR may see separate lines. In, Ga and Zn count as bonded to O within 2.65, 2.35 and 2.5 Å, and to H within 2.45, 2.2 and 2.25, and H to O within 1.3. Such a form is almost never the stable one, and many sites have none. Of about 2,100, 99% lay over the mean of the two neighbouring charges in HSE06, and a neutral H atom by 1.7 to 3.2 eV. In eight small radicals in r²SCAN, each element's largest principal values were on average within 3% of those of PySCF with all electrons. In another, whose spin lies in a p orbital of O, r²SCAN's isotropic part there was 50% too large, and HSE06's 4%. At a Zn with spin in its d shell, the core's term that is left out can exceed the isotropic coupling. In six defects' cells in r²SCAN, four k-points moved the largest isotropic coupling by at most 3%, though in three the gap closed, so a larger cell, which wasn't tried, might not hold the electron so. LAK's and HSE06's values are at r²SCAN's structure, and would differ at their own. No second code has repeated a film. Against the largest principal values at ten nuclei, of interstitial Zn in ZnSe, H in CaF₂, muonium in MgO and the radicals ZnH, GaO and InO, HSE06's median miss was 5%, with eight within 30%, which passes our bars of 15% and three quarters. r²SCAN's was 5%, and LAK's 6%. But the only Ga and In among them, in GaO and InO, were 46 and 68% too small in HSE06, 30 and 44% in r²SCAN, and 10 and 12% in LAK. We found no measured coupling of a vacancy, or in a film."], "members": [{"member": "cell 1, site 110, Ga 29 (3 O)", "r²SCAN": 1505.0, "LAK": 1552.0, "HSE06": 1586.0}, {"member": "cell 1, site 125, Ga 44 (3 O)", "r²SCAN": 2786.0, "LAK": 2852.0, "HSE06": 2855.0}, {"member": "cell 1, site 128, Ga 46 (3 O)", "r²SCAN": 924.0, "LAK": 931.0, "HSE06": 1007.0}, {"member": "cell 2, site 101, Ga 25 (3 O)", "r²SCAN": 1804.0, "LAK": 1856.0, "HSE06": 1826.0}, {"member": "cell 2, site 98, Ga 44 (3 O)", "r²SCAN": 1742.0, "LAK": 1774.0, "HSE06": 1735.0}, {"member": "cell 3, site 140, Ga 34 (3 O)", "note": "Its form lies over another that a wider search found at its site. Its form relaxes to another structure in HSE06.", "r²SCAN": 2490.0, "LAK": 2589.0, "HSE06": 2597.0}, {"member": "cell 3, site 140, from a later search, Ga 34 (3 O)", "r²SCAN": 2705.0, "LAK": 2768.0, "HSE06": 2788.0}, {"member": "cell 3, site 156, Ga 31 (3 O)", "r²SCAN": 2101.0, "LAK": 2156.0, "HSE06": 2164.0}, {"member": "cell 4, site 157, Ga 36 (3 O)", "r²SCAN": 2591.0, "LAK": 2653.0, "HSE06": 2659.0}, {"member": "cell 5, site 109, Ga 27 (3 O)", "r²SCAN": 856.0, "LAK": 867.0, "HSE06": 907.0}, {"member": "cell 5, site 151, Ga 42 (4 O)", "r²SCAN": 3341.0, "LAK": 3525.0, "HSE06": 3506.0}, {"member": "cell 6, site 159, Ga 46 (3 O)", "note": "Its form lies over another that a wider search found at its site.", "r²SCAN": 1933.0, "LAK": 1949.0, "HSE06": 1997.0}, {"member": "cell 6, site 159, from a later search, Ga 46 (3 O)", "r²SCAN": 2119.0, "LAK": 2145.0, "HSE06": 2153.0}, {"member": "cell 7, site 102, Ga 29 (3 O)", "r²SCAN": 1971.0, "LAK": 2026.0, "HSE06": 2026.0}, {"member": "cell 7, site 142, Ga 41 (3 O)", "note": "Its form lies over another that a wider search found at its site.", "r²SCAN": 1016.0, "LAK": 1008.0, "HSE06": 1016.0}, {"member": "cell 7, site 142, from a later search, Ga 41 (3 O)", "note": "Its form relaxes to another structure in HSE06.", "r²SCAN": 1853.0, "LAK": 1877.0, "HSE06": 1897.0}, {"member": "cell 7, site 77, Ga 36 (3 O)", "r²SCAN": 2501.0, "LAK": 2588.0, "HSE06": 2630.0}, {"member": "cell 8, site 141, Ga 46 (3 O)", "note": "Its form lies over another that a wider search found at its site.", "r²SCAN": 850.0, "LAK": 842.0, "HSE06": 850.0}, {"member": "cell 8, site 141, from a later search, Ga 46 (3 O)", "r²SCAN": 1230.0, "LAK": 1244.0, "HSE06": 1242.0}, {"member": "cell 8, site 75, Ga 25 (3 O)", "r²SCAN": 1837.0, "LAK": 1815.0, "HSE06": 1871.0}, {"member": "cell 8, site 78, Ga 43 (3 O)", "r²SCAN": 1346.0, "LAK": 1348.0, "HSE06": 1361.0}], "agreement": {"margin": 10.0, "all methods": {"on_each_member's_sign": {"agree": 21, "disagree": 0}, "on_each_pair's_order": {"agree": 205, "disagree": 2, "too_close_to_tell": 3}}, "LAK against r²SCAN": {"on_each_member's_sign": {"agree": 21, "disagree": 0}, "on_each_pair's_order": {"agree": 206, "disagree": 2, "too_close_to_tell": 2}, "mean_difference": 41.1, "mean_absolute_difference_as_percent_of_the_mean_size": 2.4, "mean_absolute_difference_in_changes_between_members_as_percent_of_their_mean_size": 6.1}, "HSE06 against r²SCAN": {"on_each_member's_sign": {"agree": 21, "disagree": 0}, "on_each_pair's_order": {"agree": 207, "disagree": 1, "too_close_to_tell": 2}, "mean_difference": 55.8, "mean_absolute_difference_as_percent_of_the_mean_size": 3.0, "mean_absolute_difference_in_changes_between_members_as_percent_of_their_mean_size": 6.2}}}, {"quantity": "¹¹⁵In's isotropic coupling at the metal with the most spin at charge +1, in MHz", "methods_and_checks": ["Plane-wave PAW DFT in VASP 6.6.1, with the potentials In_d, Ga_d_GW, Zn, O and H, at 450 eV, in a periodic amorphous cell of about 72 metal atoms, made self-consistent at the one k-point (¼, ¼, ¼). Each run begins with a rough one in PBEsol, which in a charged cell gives a BRMIX warning, as it starts from neutral atoms. Every run is a single point at a structure that r²SCAN relaxed in our DFT code, in a cell that a learned potential had quenched. A defect's structure is a minimum from a search about one site. It needn't be the lowest there, nor its charge the stable one. The cell has one defect for about 100 O, and a uniform background cancels any charge. Its O are matched to the perfect film's by the least movement, which also names any vacant site, and a distance from the defect is from the nearest of that site and its H. r²SCAN and LAK are meta-GGAs, and HSE06 is a screened hybrid. A hyperfine coupling, as ESR or ENDOR sees it, is between the cell's one unpaired electron and a nucleus, with the atoms at rest, scalar relativity and no spin–orbit coupling. It has an isotropic (Fermi contact) part and a dipolar one, and its principal values include both. The core's polarisation is included for O, and left out for the metals. The nuclear g-factors are 5.586 for ¹H, −0.758 for ¹⁷O, 1.231 for ¹¹⁵In, 1.344 for ⁶⁹Ga and 0.350 for ⁶⁷Zn, from PySCF's table. An atom's spin is that within its own sphere, so the atoms' spins add up to less than one, and H's small sphere holds only about 37% of a neutral H atom's. The spread is the share of the atoms over which the spin lies, by the participation ratio of their spins' sizes. The pattern's standard deviation is that in field of all the ESR lines together, resolved splittings included, from the couplings of all the cell's In, Ga and H, taken as those isotopes, over all directions, at a g of 2 and in a much greater field. It isn't one line's width, and where one nucleus gives most of it, ESR may see separate lines. In, Ga and Zn count as bonded to O within 2.65, 2.35 and 2.5 Å, and to H within 2.45, 2.2 and 2.25, and H to O within 1.3. Such a form is almost never the stable one, and many sites have none. Of about 2,100, 99% lay over the mean of the two neighbouring charges in HSE06, and a neutral H atom by 1.7 to 3.2 eV. In eight small radicals in r²SCAN, each element's largest principal values were on average within 3% of those of PySCF with all electrons. In another, whose spin lies in a p orbital of O, r²SCAN's isotropic part there was 50% too large, and HSE06's 4%. At a Zn with spin in its d shell, the core's term that is left out can exceed the isotropic coupling. In six defects' cells in r²SCAN, four k-points moved the largest isotropic coupling by at most 3%, though in three the gap closed, so a larger cell, which wasn't tried, might not hold the electron so. LAK's and HSE06's values are at r²SCAN's structure, and would differ at their own. No second code has repeated a film. Against the largest principal values at ten nuclei, of interstitial Zn in ZnSe, H in CaF₂, muonium in MgO and the radicals ZnH, GaO and InO, HSE06's median miss was 5%, with eight within 30%, which passes our bars of 15% and three quarters. r²SCAN's was 5%, and LAK's 6%. But the only Ga and In among them, in GaO and InO, were 46 and 68% too small in HSE06, 30 and 44% in r²SCAN, and 10 and 12% in LAK. We found no measured coupling of a vacancy, or in a film."], "members": [{"member": "cell 1, site 167, In 23 (4 O)", "note": "Its form is shallow in r²SCAN, and may ionise in a larger cell.", "r²SCAN": 5277.0, "LAK": 5233.0, "HSE06": 5899.0}, {"member": "cell 2, site 117, In 7 (4 O)", "r²SCAN": 3239.0, "LAK": 3300.0, "HSE06": 3405.0}, {"member": "cell 2, site 87, In 1 (5 O)", "r²SCAN": 3188.0, "LAK": 3139.0, "HSE06": 3400.0}, {"member": "cell 3, site 144, In 20 (4 O)", "r²SCAN": 2370.0, "LAK": 2298.0, "HSE06": 2552.0}, {"member": "cell 3, site 79, In 11 (4 O)", "r²SCAN": 1830.0, "LAK": 1770.0, "HSE06": 2002.0}, {"member": "cell 4, site 95, In 8 (4 O)", "r²SCAN": 4880.0, "LAK": 4872.0, "HSE06": 5254.0}, {"member": "cell 5, site 92, In 3 (4 O)", "r²SCAN": 5544.0, "LAK": 5711.0, "HSE06": 5935.0}, {"member": "cell 6, site 143, In 2 (4 O)", "r²SCAN": 3125.0, "LAK": 3029.0, "HSE06": 3405.0}, {"member": "cell 6, site 162, In 1 (4 O)", "note": "Its form is shallow in r²SCAN, and may ionise in a larger cell.", "r²SCAN": 3461.0, "LAK": 3382.0, "HSE06": 4093.0}, {"member": "cell 6, site 94, In 14 (4 O)", "r²SCAN": 2452.0, "LAK": 2431.0, "HSE06": 2588.0}, {"member": "cell 8, site 117, In 4 (4 O)", "note": "Its form lies over another that a wider search found at its site.", "r²SCAN": 2951.0, "LAK": 2903.0, "HSE06": 3178.0}, {"member": "cell 8, site 117, from a later search, In 4 (5 O)", "r²SCAN": 3881.0, "LAK": 3733.0, "HSE06": 4321.0}], "agreement": {"margin": 10.0, "all methods": {"on_each_member's_sign": {"agree": 12, "disagree": 0}, "on_each_pair's_order": {"agree": 63, "disagree": 0, "too_close_to_tell": 3}}, "LAK against r²SCAN": {"on_each_member's_sign": {"agree": 12, "disagree": 0}, "on_each_pair's_order": {"agree": 66, "disagree": 0}, "mean_difference": -33.1, "mean_absolute_difference_as_percent_of_the_mean_size": 2.0, "mean_absolute_difference_in_changes_between_members_as_percent_of_their_mean_size": 6.3}, "HSE06 against r²SCAN": {"on_each_member's_sign": {"agree": 12, "disagree": 0}, "on_each_pair's_order": {"agree": 63, "disagree": 0, "too_close_to_tell": 3}, "mean_difference": 320.0, "mean_absolute_difference_as_percent_of_the_mean_size": 9.1, "mean_absolute_difference_in_changes_between_members_as_percent_of_their_mean_size": 14.5}}}]}